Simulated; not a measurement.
{"formula": "Sc6CoAl2", "space_group": "P-62m", "property": "relaxed structure and formation energy", "method": {"name": "r²SCAN", "program": "dft", "known_error": "On magnetic metals in our tests, it missed measured formation enthalpies by 0.08 eV per atom and volumes by 2% on average. Its competing phases and elements may have used any of our builds. Put on one zero, their energies agreed within 0.13 meV per atom in nine of ten, but about one magnetic run in fifty ended in another state."}, "notes": ["A learned potential took the relaxation's first steps, and DFT finished it. No distortion of lower symmetry was looked for, except any that an order of spins or orbitals brings, so the crystal may be unstable against one.", "The hull is built from a list of measured and predicted phases of these elements, in the same method. Most of those were relaxed by a learned potential and then loosely by DFT, which in a few left the potential's cell as it was.", "In our tests the cohesive energies of 22 transition metals missed by 0.4 eV per atom on average, and a compound carries its elements' errors in proportion.", "The states at the Fermi level are averaged over about 0.1 eV.", "A label such as Sc1 counts that element's sites, in the structure's order.", "The formation energy is relative to hcp Sc (ferromagnetic in r²SCAN, unlike the real metal; the moments lower that metal by about 40 meV per Sc atom), ferromagnetic fcc Co (lower in r²SCAN than its usual form) and fcc Al.", "Our list of phases has no other structure of this formula, so none was compared.", "r²SCAN puts the magnetic metals Cr, Fe and Co too low in energy beside many of their compounds, so one that has been made can seem unstable, most of all where that element is among its competing phases. In our tests, the formation energies of CoSb, Co₂P, Zr₂Co, HfCo₂, FeGe, FeSi and Cr₃Si lay about 0.1 to 0.2 eV per atom above measured ones, but those of Pt's alloys with Cr or Fe (CrPt₃, FePt, FePt₃ and Fe₃Pt) lay about as far below.", "r²SCAN can give a metal moments that are too large, or that the real one lacks, and can choose the wrong order."], "values": {"formation_energy_eV_per_atom": -0.291, "energy_above_hull_meV_per_atom": 37, "cohesive_energy_eV_per_atom": 4.3, "band_gap_eV": 0.0, "states_at_fermi_level_per_eV_per_atom": 0.55, "unenhanced_sommerfeld_coefficient_mJ_per_K2_per_mol_of_atoms": 1.3, "density_g_per_cm3": 3.37, "volume_Å3_per_atom": 20.96, "magnetic_order": "ferromagnetic", "kind_of_order_is_decided_in_this_method": true, "net_moment_μB_per_formula_unit": 2.8, "dimensions_of_bonding": 3, "is_polar": false, "nearest_neighbours_Å": {"Sc–Co": 2.61, "Sc–Al": 2.99}, "neighbours": {"Sc1": "4 Al at 2.99 Å, 1 Co at 3.16 Å and 8 Sc (4 at 3.24, 2 at 3.34 and 2 at 3.39 Å)", "Sc2": "2 Co at 2.61 Å (81° apart), 2 Al at 3.08 Å and 10 Sc at 3.24 to 3.43 Å", "Co": "9 Sc (6 at 2.61 and 3 at 3.16 Å)", "Al": "9 Sc (6 at 2.99 and 3 at 3.08 Å)"}, "shortest_distances_of_other_pairs_Å": {"Co–Co": 3.39, "Al–Al": 3.39}, "lowest_mixture_of_other_formulas": [{"formula": "Sc8CoAl3", "space_group": "P6_3mc", "share_of_atoms": 0.8, "formation_energy_eV_per_atom": -0.345, "structure_is_by_analogy": true}, {"formula": "Sc3Co2Al", "space_group": "P4/mmm", "share_of_atoms": 0.133, "formation_energy_eV_per_atom": -0.393, "structure_is_from": "Alexandria"}, {"formula": "Sc", "share_of_atoms": 0.067}], "energy_above_that_mixture_meV_per_atom": 37}, "structure": {"cell": {"a": 8.013, "c": 3.393}, "sites": [["Sc", "3f", 0.394, 0, 0], ["Sc", "3g", 0.753, 0, 0.5], ["Co", "1a", 0, 0, 0], ["Al", "2d", "1/3", "2/3", 0.5]], "relaxed_in": "r²SCAN", "before_relaxation": {"source": "a calculated one from the Open Quantum Materials Database", "space_group": "P-62m", "cell": {"a": 7.991, "c": 3.412}, "sites": [["Sc", "3f", 0.3928, 0, 0], ["Sc", "3g", 0.757, 0, 0.5], ["Co", "1a", 0, 0, 0], ["Al", "2d", "1/3", "2/3", 0.5]]}}, "notes_on_the_results": {"notes": ["The relaxed crystal is itself among the listed phases, one from OQMD."]}, "run_times": {"relaxation_and_ground_state": ["The learned potential PET-OMat, first guess at the structure, which DFT may not use (9 atoms): 7 s on 4 vCPUs (Intel Xeon).", "r²SCAN single point, 6 runs (9 atoms): from 15 s (300 k-points, light settings) to 55 s (576 k-points, spin-polarised, light settings) on 4 vCPUs (AMD EPYC), summing to 3.7 min.", "r²SCAN single point, 6 runs (spin-polarised): from 31 s (36 atoms, 75 k-points, light settings) to 2.4 min (36 atoms, 144 k-points, light settings) on 16 vCPUs (AMD EPYC), summing to 7.2 min.", "r²SCAN relaxation, 3 runs (spin-polarised): from 21 s (9 atoms, 275 k-points, 5 steps) to 2.7 min (36 atoms, 48 k-points, 7 steps) on 16 vCPUs (AMD EPYC), summing to 3.9 min.", "r²SCAN single point (18 atoms, 216 k-points, spin-polarised, light settings): 2.1 min on 16 vCPUs (AMD EPYC).", "r²SCAN single point (36 atoms, 144 k-points, spin-polarised, light settings): 5.4 min on 32 vCPUs (Intel Xeon).", "r²SCAN single point with band energies (9 atoms, 540 k-points, bands at 118 k-points, spin-polarised): 28 s on 16 vCPUs (AMD EPYC).", "Together these used 6.8 vCPU-hours."]}}